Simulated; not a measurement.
{"formula": "Sb2Te3", "space_group": "R-3m", "property": "a dopant's or impurity's charge states, levels and formation energy", "of": {"defect": "Na on Sb's site"}, "series": ["Guests on Sb's site in Sb2Te3 (R-3m)", "Na on Sb's site in different crystals"], "results": {"r²SCAN+rVV10": {"method": {"name": "r²SCAN+rVV10 supercell at one k-point, searched from several starting structures in PBEsol, corrected for its size, and set against HSE06's band edges, with the energies of the states that are stable or nearly so from a larger supercell of 95 atoms at four k-points", "program": "VASP 6.6.1 for the supercells and the alignment of the band edges, and our DFT code for the host's permittivities, gap in HSE06 and competing phases, with our own scripts for the search, the relaxations and the size correction", "known_error": "As it's run here, against 16 measured levels of s and p elements on a site (12 in Si or Ge), this method was 0.09 eV off on average, or 7% of the gap (34% at worst), where guessing mid-gap is 31% off. That passed our mark. It gave no value for 2 more. For impurities of all sorts it missed our pass mark in Ge, since it lacked over a fifth of the levels and it often mistook the change from one guest to another: 29 levels were 24% of the gap off on average, and mostly too high. The tests of the method as it's run here weren't blind: the calculation, and our rules for which values count, were refined after results on those cases had been seen, though nothing was fitted to them. Formation energies were checked only for 8 interstitial 3d metals in Si, and were 0.43 eV (16%) from measured ones on average, and mostly too low.", "formation_energies": "They are VASP's, all raised by 0.03 eV, which is our DFT code's difference from it on single points at a charge of −2, each with its own elements. That is because VASP's PAW files here are lighter."}, "values": {"host_band_gap_in_HSE06_eV": 0.43, "stable_charges": [0, -1, -2], "further_charges_may_be_stable": true, "transition_levels": [{"charges": "0/-1", "rests_on": "a hydrogen-like model with r²SCAN's band mass", "above_valence_band_eV": 0.0, "below_conduction_band_eV": 0.43, "kind": "shallow acceptor"}, {"charges": "-1/-2", "rests_on": "a hydrogen-like model with r²SCAN's band mass", "above_valence_band_eV": 0.0, "below_conduction_band_eV": 0.43, "kind": "shallow acceptor"}], "formation_energy_with_fermi_level_at_valence_band_top_eV": {"0": 0.19, "-1": 0.19, "-2": 0.2}, "formation_energy_with_fermi_level_in_mid_gap_eV": -0.23, "growth_for_these_energies": {"favours_the_defect": "most", "chemical_potentials_from_elements_at_0_K_eV": {"Na": -1.77, "Sb": -0.28}, "in_equilibrium_with": ["solid NaTe₃ from the Materials Project", "solid NaSbTe₂ from the Materials Project"]}}, "bader_charges": {"method": "Bader's partition of r²SCAN+rVV10's density in our DFT code, on VASP's structures and spins, in units of e. They are usually much smaller than formal charges.", "by_the_cell's_charge": {"−2": {"guest": 0.82, "atom_that_it_replaces": 0.59, "nearest_neighbours": [{"element": "Te", "count": 6, "mean_charge": -0.57, "in_the_perfect_crystal": -0.42}]}}}, "second_code": {"method": "Our DFT code repeated the stable states in r²SCAN+rVV10 as single points on VASP's structures and spins, with its own PAW files and its own energies of the elements. It then searched each for a lower electronic state, with the spin free and the atoms held. The structures, the band edges, any change in a larger supercell and any hydrogen-like estimate are taken from the first calculation, so those aren't checked.", "formation_energy_from_the_elements_in_mid_gap": {"VASP_eV": -1.75, "dft_eV": -1.72, "difference_as_percent": 1.7}, "search_by_charge": {"−2": "It found no state more than 0.05 eV lower."}}}, "HSE06": {"method": {"name": "HSE06 supercell at one k-point, with the atoms relaxed from where r²SCAN+rVV10 left them after a search in PBEsol, and corrected for its size, with r²SCAN+rVV10's changes of energy in a larger supercell of 95 atoms at four k-points", "program": "Our DFT code, after the semilocal runs in VASP 6.6.1, with our own scripts for the search, the relaxations and the size correction", "known_error": "As it's run here, against 18 measured levels of s and p elements on a site (13 in Si or Ge), this method was 0.08 eV off on average, or 9% of the gap (36% at worst), and mostly too high, where guessing mid-gap is 32% off. That passed our mark. For impurities of all sorts it missed our pass mark in Ge, since it lacked over a fifth of the levels and it often mistook the change from one guest to another: 30 levels were 24% of the gap off on average, and mostly too high. The tests of the method as it's run here weren't blind: the calculation, and our rules for which values count, were refined after results on those cases had been seen, though nothing was fitted to them."}, "values": {"host_band_gap_eV": 0.47, "stable_charges": [0, -1, -2], "further_charges_may_be_stable": true, "transition_levels": [{"charges": "0/-1", "rests_on": "a hydrogen-like model with r²SCAN's band mass", "above_valence_band_eV": 0.0, "below_conduction_band_eV": 0.47, "kind": "shallow acceptor"}, {"charges": "-1/-2", "rests_on": "a hydrogen-like model with r²SCAN's band mass", "above_valence_band_eV": 0.0, "below_conduction_band_eV": 0.47, "kind": "shallow acceptor"}]}, "second_code": {"method": "For a random sample, VASP repeated this study in HSE06 with its own PAW files, from the same structures of r²SCAN's, which it relaxed. It shares the host's gap, the step from the supercell's k-point to the valence-band top, the permittivity and r²SCAN's changes in a larger supercell. It tried only the spins that r²SCAN had, and made no search for a lower state.", "formation_energy_from_the_elements_in_mid_gap": {"dft_eV": -1.7, "VASP_eV": -1.65, "difference_as_percent": 2.7}, "result": "Neither code has a settled deep level."}}, "DD-RSH-CAM": {"method": {"name": "DD-RSH-CAM supercell at one k-point, with the atoms relaxed from where r²SCAN+rVV10 left them after a search in PBEsol, and corrected for its size, with r²SCAN+rVV10's changes of energy in a larger supercell of 95 atoms at four k-points", "program": "Our DFT code, after the semilocal runs in VASP 6.6.1, with our own scripts for the search, the relaxations and the size correction", "known_error": "As it's run here, against 16 measured levels of s and p elements on a site (13 in Si or Ge), this method was 0.10 eV off on average, or 10% of the gap (42% at worst), and mostly too high, where guessing mid-gap is 31% off. That passed our mark. It gave no value for 2 more. For impurities of all sorts it missed our pass mark in Ge, since it lacked over a fifth of the levels and it often mistook the change from one guest to another: 30 levels were 23% of the gap off on average, and mostly too high. The tests of the method as it's run here weren't blind: the calculation, and our rules for which values count, were refined after results on those cases had been seen, though nothing was fitted to them."}, "values": {"host_band_gap_eV": 0.28, "stable_charges": [0, -1, -2], "further_charges_may_be_stable": true, "transition_levels": [{"charges": "0/-1", "rests_on": "a hydrogen-like model with r²SCAN's band mass", "above_valence_band_eV": 0.0, "below_conduction_band_eV": 0.28, "kind": "shallow acceptor"}, {"charges": "-1/-2", "rests_on": "a hydrogen-like model with r²SCAN's band mass", "above_valence_band_eV": 0.0, "below_conduction_band_eV": 0.28, "kind": "shallow acceptor"}]}, "second_code": {"method": "For a random sample, VASP repeated this study in DD-RSH-CAM with its own PAW files, from the same structures of r²SCAN's, which it relaxed. It shares the host's gap, the step from the supercell's k-point to the valence-band top, the permittivity and r²SCAN's changes in a larger supercell. It tried only the spins that r²SCAN had, and made no search for a lower state.", "result": "Neither code has a settled deep level."}}}, "agreement": "The functionals r²SCAN+rVV10, HSE06 and DD-RSH-CAM agree that this defect can turn negative (an acceptor level), and that it is stable at a charge of 0, −1 and −2. A level counts here however deep it is, and needn't dope the crystal. Further charges may be stable in each. Of the levels that can be compared, (0/−1) differs most: r²SCAN+rVV10, HSE06 and DD-RSH-CAM make it shallow by the same hydrogen-like model, and differ by under 1% of the gap. These results aren't independent: the hybrids start from r²SCAN+rVV10's structures and spins, or from each other's, and try no other charge, and r²SCAN+rVV10 takes HSE06's band edges.", "formation_energy_from_the_elements_in_mid_gap": {"about": "The guest comes from its element at 0 K, and any atom that it replaces returns to its own, so no compound limits their chemical potentials. The Fermi level is in the middle of HSE06's gap, and each method has its own lowest charge there. The elements have r²SCAN's structures and magnetic orders in each method, but for weak moments and moves worth under 0.05 eV, and any change that r²SCAN found in a larger supercell is added in each. Unless it's noted otherwise, the r²SCAN and rev-vdW-DF2 values are VASP's, shifted by our DFT code's difference from it on single points in r²SCAN. The HSE06 value comes from the same code and supercells as its levels, with no dispersion forces. The rev-vdW-DF2 value comes from single points in VASP on r²SCAN's structures and spins, at each charge within 0.5 eV of the lowest in r²SCAN. HSE06's and rev-vdW-DF2's formation energies haven't been checked against measurements.", "r²SCAN+rVV10": {"program": "VASP, shifted towards our DFT code", "charge": -2, "energy_eV": -1.72}, "HSE06": {"program": "our DFT code", "charge": -2, "energy_eV": -1.7, "by_charge_with_fermi_level_at_valence_band_top_eV": {"−2": -1.23}}, "rev-vdW-DF2": {"program": "VASP, shifted towards our DFT code", "charge": -2, "energy_eV": -1.36}, "agreement": {"on_the_sign": "they agree", "spread_eV": 0.36, "spread_as_percent_of_the_mean_size": 23}}, "explaining_quantities": {"about": "These are for the first supercell, and the charges that came out stable, except those whose energy is only an estimate. Each functional relaxes from the last one's structure, and stops once it's predicted to gain under 8 meV more (16 in r²SCAN, after its first step), so distances may be a few hundredths of an Å off its own minimum, or still the last one's. One k-point can split bonds that should be equal, by as much as 6% for a soft centre in a narrow gap, and so a splitting of that size doesn't show a real distortion. A guest's move off its site may be false too. Orbitals are Kohn–Sham ones at the supercell's one k-point, which misses the band edges, and count from that functional's own valence-band top with no correction for the cell's charge, so they aren't transition levels. The nearest atoms needn't all be bonded.", "host_band_edges_on_r²SCAN+rVV10's_structure_with_the_mean_potentials_aligned": {"r²SCAN+rVV10": {"valence_band_top_eV": 0.0, "conduction_band_bottom_eV": 0.26}, "HSE06": {"valence_band_top_eV": -0.16, "conduction_band_bottom_eV": 0.27}}, "host_static_permittivity_in_r²SCAN_principal_values": [32.1, 232.4, 232.4], "r²SCAN+rVV10": {"moments_and_shares": "within VASP's atomic spheres", "nearest_atoms_of_the_replaced_atom_Å": {"Te": [2.98, 3.01, 3.02, 3.16, 3.17, 3.17]}, "by_charge": {"-2": {"nearest_atoms_Å": {"Te": [3.07, 3.08, 3.1, 3.16, 3.17, 3.19]}, "guest_off_its_site_Å": 0.01, "largest_move_of_a_host_atom_Å": 0.12, "the_cell's_moment_μB": 0, "highest_filled_orbital": {"eV": -0.28, "percent_on_the_guest": 0}, "lowest_empty_orbital": {"eV": 0.43, "percent_on_the_guest": 0}}}}, "HSE06": {"moments_and_shares": "Hirshfeld's and Voronoi's, in our DFT code", "nearest_atoms_of_the_replaced_atom_Å": {"Te": [2.97, 3.0, 3.0, 3.15, 3.16, 3.16]}, "by_charge": {"-2": {"nearest_atoms_Å": {"Te": [3.11, 3.11, 3.12, 3.19, 3.2, 3.21]}, "guest_off_its_site_Å": 0.02, "largest_move_of_a_host_atom_Å": 0.16, "the_cell's_moment_μB": 0, "highest_filled_orbital": {"eV": -0.27, "percent_on_the_guest": 0}, "lowest_empty_orbital": {"eV": 0.7, "percent_on_the_guest": 0}}}}, "DD-RSH-CAM": {"moments_and_shares": "Hirshfeld's and Voronoi's, in our DFT code", "nearest_atoms_of_the_replaced_atom_Å": {"Te": [2.98, 3.01, 3.01, 3.16, 3.17, 3.17]}, "by_charge": {"-2": {"nearest_atoms_Å": {"Te": [3.1, 3.11, 3.12, 3.19, 3.19, 3.21]}, "guest_off_its_site_Å": 0.01, "largest_move_of_a_host_atom_Å": 0.13, "the_cell's_moment_μB": 0, "highest_filled_orbital": {"eV": -0.29, "percent_on_the_guest": 1}, "lowest_empty_orbital": {"eV": 0.51, "percent_on_the_guest": 0}}}}}, "structure": {"host": {"relaxed_in": "r²SCAN+rVV10", "relaxed_by": "our DFT code", "cell": {"a": 4.286, "c": 30.922}, "sites": [["Sb", "6c", 0, 0, 0.3973], ["Te", "3a", 0, 0, 0], ["Te", "6c", 0, 0, 0.2145]], "starting_structure": "a measured one from the Crystallography Open Database"}, "defect_in_r²SCAN+rVV10": {"supercell_vectors_Å": [[10.716, -3.712, 0.0], [-4.286, 2.475, -10.307], [0.0, 14.849, 0.0]], "the_16_nearest_atoms_from_the_guest_by_charge_Å": {"-2": [["Te", 2.2, -1.27, 1.74], ["Te", -2.23, -1.27, 1.72], ["Te", -0.03, 2.57, 1.72], ["Te", -2.14, 1.23, -1.98], ["Te", 2.14, 1.23, -1.99], ["Te", 0.0, -2.48, -2.01], ["Sb", 2.08, 3.68, 0.03], ["Sb", -4.23, -0.05, 0.03], ["Sb", -2.1, 3.69, 0.06], ["Sb", -2.17, -3.66, 0.06], ["Sb", 2.16, -3.67, 0.05], ["Sb", 4.27, -0.07, 0.1], ["Sb", 0.02, 2.46, -3.93], ["Sb", 2.16, -1.23, -3.94], ["Sb", -2.14, -1.24, -3.95], ["Te", 4.25, 2.48, 1.72]]}}}, "notes": {"on all the methods": ["Charges from 0 to −2 were calculated, in a supercell of 50 atoms whose images lie 11.3 Å apart. There, at one mean-value k-point, away from Γ, VASP relaxed 19 defect structures with PBEsol, and then, with r²SCAN+rVV10, the best at each charge that the defect held. A relaxation stops, often at its first step in the second functional, once it is predicted to gain under 4 meV more in the first or 8 meV in the second (16 after its first step), and that gain is counted. One that runs out of steps may have up to 50 meV left. The size correction (after Kumagai and Oba) uses a static permittivity of 32 to over 200 by axis. Across a direct gap of only 0.29 eV that permittivity may be too large, and so the correction too small. It may also be unconverged. Of the structures in PBEsol, 4 began from random distortions, at a charge of −2. Where PBEsol left other forms near the best there, the lowest few were relaxed in r²SCAN+rVV10 too. That stage found no clearly lower state that is counted.", "No run was made at a positive charge, since the search stops where PBEsol shows no level of the defect's own for more holes, so such a state isn't ruled out.", "Only the nearest neighbours are listed, so longer bonds may be left out.", "Every value leaves out spin–orbit coupling, which in r²SCAN+rVV10 narrows the host's gap by 0.16 eV (59%).", "The host was relaxed with its symmetry kept. On a coarser k-mesh that both codes took, VASP's gap with the supercell's PAW files differs from our DFT code's in HSE06 by −0.080 eV (−18.4%), and in DD-RSH-CAM by −0.078 eV (−27.9%). The conduction-band bottom is set by our DFT code's gap, so depths below it from VASP's cells would change by as much against VASP's own.", "DD-RSH-CAM's share of exact exchange comes from the electronic permittivity in r²SCAN, and wasn't made self-consistent. Fitted to the screening in the random-phase approximation on r²SCAN's bands, its inverse range is 1.18 Å⁻¹.", "Spin–orbit coupling closes the host's gap in r²SCAN, or nearly does, and may invert its bands, so that gap's change may understate how far the edges move.", "The search can still miss a lower structure. In 91 settled defects of a random sample, twelve further random starting structures at each charge that they held lowered the least energy at some Fermi level by over 0.1 eV in 11, in r²SCAN's first supercell. The median of those falls was 0.4 eV (17% of the gap), and the largest 1.9 eV. Counting unstable charges too, 27 of 424 states fell by over 0.1 eV. This record's values include no such further random structures.", "To scale any error here, 0.1 eV is 23% of this crystal's gap in HSE06. The tests and other runs of ours that the methods' notes cite mostly used earlier builds of the programs."], "on r²SCAN+rVV10": ["Aligned by the mean electrostatic potential, HSE06's valence-band top lies 0.16 eV below r²SCAN+rVV10's, and its conduction-band bottom 0.02 eV above r²SCAN+rVV10's, whose gap is 0.26 eV with the supercell's settings. Unless it is said below, a deep level stays put while those edges move, so its depth changes by that edge's shift.", "With r²SCAN+rVV10, VASP also relaxed the states that are stable or nearly so in a larger supercell, of 95 atoms whose images lie 14.9 Å apart, and corrected them likewise. That changed their energies by +0.08 eV at −2. In that cell they and the perfect crystal were last relaxed with four k-points in place of one, which by itself changed their energies by up to 0.09 eV. The results include those changes, while the structures are the first cell's. Any other charge takes the change of the nearest one that was repeated. Counting from the valence-band top, the first cell alone gave (0/−1) shallow, under 0.01 eV from the valence-band top by a hydrogen-like model; (−1/−2) shallow, under 0.01 eV from the valence-band top by a hydrogen-like model.", "The level (0/−1) is shallow: no deeper state of its hole was found by a search that began in PBEsol, and a hydrogen-like model with a calculated band mass of 0.13 free-electron masses binds it by under 0.01 eV. The level (−1/−2) is shallow: no deeper state of its hole was found by a search that began in PBEsol, and a hydrogen-like model with a calculated band mass of 0.13 free-electron masses binds it by under 0.01 eV.", "At a charge of −2, it has 6 Te at 3.07 to 3.19 Å, where Sb had 6 Te at 3.00 to 3.17 Å.", "With the Fermi level less than 0.33 eV below the conduction-band bottom its energy is below zero, so it would form until it had pushed the Fermi level back.", "The chemical potentials rest on energies at 0 K in r²SCAN+rVV10, by our DFT code, of the elements, the host and any competing phases, each relaxed within its symmetry and searched for lower magnetic states in small cells. Those phases were picked from lists of known and predicted crystals by earlier calculations and learned potentials' estimates, so one may have been missed. Unmeasured cells that seem to be only the host with a little of the guest weren't counted.", "The potentials depend on a compound of which our lists have no measured structure. If it isn't really so stable, the defect would usually cost less."], "on HSE06": ["Our DFT code then relaxed the perfect cell and two of the defect's structures in HSE06, on the same lattice but without dispersion forces. The perfect cell's atoms moved by up to 0.03 Å, which gained 0.04 eV, and the defect's structures were given the same moves beforehand. The valence-band top and the gap of 0.47 eV are HSE06's by our DFT code for the crystal's own cell, whose atoms were relaxed likewise, but on a k-mesh and with its symmetry kept. That widened the gap by 0.04 eV.", "At each structure's end our DFT code searched for a lower electronic state, with the net spin free. The atoms were held in that search, so it can miss a state that is lower only once they have moved. For the states that count it found none more than 0.03 eV lower.", "With r²SCAN+rVV10, VASP also relaxed the states that are stable or nearly so in a larger supercell, of 95 atoms whose images lie 14.9 Å apart, and corrected them likewise. That changed their energies by +0.08 eV at −2. In that cell they and the perfect crystal were last relaxed with four k-points in place of one, which by itself changed their energies by up to 0.09 eV. HSE06 wasn't run in that cell, and its energies at those charges are given the same changes. Any other charge takes the change of the nearest one that was repeated.", "As the Fermi level rises through the gap, the defect's charge goes from 0 to −1, then −2. (0/−1) is shallow: no deeper state of its hole was found, and a hydrogen-like model with a calculated band mass of 0.13 free-electron masses binds it by under 0.01 eV. (−1/−2) is shallow: no deeper state of its hole was found, and a hydrogen-like model with a calculated band mass of 0.13 free-electron masses binds it by under 0.01 eV. No positive state was found to be stable in the gap.", "Counting from the valence-band top, the study from r²SCAN+rVV10's energies, in HSE06's gap of 0.43 eV on r²SCAN's structure, has (0/−1) shallow, under 0.01 eV from the valence-band top by a hydrogen-like model; (−1/−2) shallow, under 0.01 eV from the valence-band top by a hydrogen-like model.", "At a charge of −2, it has 6 Te at 3.11 to 3.21 Å, where Sb had 6 Te at 2.99 to 3.16 Å.", "In HSE06 some of the charge is in a band at a charge of −1, so that state is left out.", "The defect's own relaxation in HSE06 gained 0.02 eV at −2.", "These further numbers aren't settled. A state at a charge of −1 isn't counted, since some of the charge is in a band. If it is counted, then by HSE06's own states, at −1 and −2, (−1/−2) lies 0.18 eV inside the valence band. The energy of so spread a hole depends on the cell. At its one k-point, the perfect crystal's highest filled level lies 0.29 eV below the valence-band top, and the hole gains up to 0.08 eV by exchange with itself.", "A shallow level's depth isn't the hybrid's own, since the model takes the mass and permittivity that the study in r²SCAN used."], "on DD-RSH-CAM": ["Our DFT code then relaxed the perfect cell and two of the defect's structures in DD-RSH-CAM, on the same lattice but without dispersion forces. The perfect cell's atoms moved by up to 0.01 Å, which gained 0.00 eV, and the defect's structures were given the same moves beforehand. The valence-band top and the gap of 0.28 eV are DD-RSH-CAM's by our DFT code for the crystal's own cell, whose atoms were relaxed likewise, but on a k-mesh and with its symmetry kept. That hardly changed the gap. DD-RSH-CAM's share of exact exchange falls from 100% at short range to 3% at long range, which is the inverse of the crystal's electronic permittivity, and is half way between at 0.4 Å.", "At each structure's end our DFT code searched for a lower electronic state, with the net spin free. The atoms were held in that search, so it can miss a state that is lower only once they have moved. For the states that count it found none more than 0.03 eV lower.", "With r²SCAN+rVV10, VASP also relaxed the states that are stable or nearly so in a larger supercell, of 95 atoms whose images lie 14.9 Å apart, and corrected them likewise. That changed their energies by +0.08 eV at −2. In that cell they and the perfect crystal were last relaxed with four k-points in place of one, which by itself changed their energies by up to 0.09 eV. DD-RSH-CAM wasn't run in that cell, and its energies at those charges are given the same changes. Any other charge takes the change of the nearest one that was repeated.", "As the Fermi level rises through the gap, the defect's charge goes from 0 to −1, then −2. (0/−1) is shallow: no deeper state of its hole was found, and a hydrogen-like model with a calculated band mass of 0.13 free-electron masses binds it by under 0.01 eV. (−1/−2) is shallow: no deeper state of its hole was found, and a hydrogen-like model with a calculated band mass of 0.13 free-electron masses binds it by under 0.01 eV. No positive state was found to be stable in the gap.", "Counting from the valence-band top, the study from r²SCAN+rVV10's energies, in HSE06's gap of 0.4 eV, has (0/−1) shallow, under 0.01 eV from the valence-band top by a hydrogen-like model; (−1/−2) shallow, under 0.01 eV from the valence-band top by a hydrogen-like model.", "At a charge of −2, it has 6 Te at 3.10 to 3.21 Å, where Sb had 6 Te at 2.99 to 3.17 Å.", "In DD-RSH-CAM some of the charge is in a band at a charge of −1, so that state is left out.", "The defect's own relaxation in DD-RSH-CAM gained 0.01 eV at −2.", "These further numbers aren't settled. A state at a charge of −1 isn't counted, since some of the charge is in a band. If it is counted, then by DD-RSH-CAM's own states, at −1 and −2, (−1/−2) lies 0.22 eV inside the valence band. The energy of so spread a hole depends on the cell. At its one k-point, the perfect crystal's highest filled level lies 0.30 eV below the valence-band top, and the hole gains up to 0.05 eV by exchange with itself.", "A shallow level's depth isn't the hybrid's own, since the model takes the mass and permittivity that the study in r²SCAN used."]}, "run_times": ["HSE06 single point, with a search for lower states, in our DFT code (50 atoms): 622 s on 8 vCPUs (Intel Xeon).", "HSE06 relaxation, with a search for lower states, in our DFT code, 3 runs (50 atoms): 333 to 533 s each on 8 vCPUs (Intel Xeon).", "HSE06 band edges of the host in our DFT code (5 atoms): 8 s on 16 vCPUs (AMD EPYC).", "HSE06 relaxation of the host's own cell in our DFT code (5 atoms): 22 s on 8 vCPUs (Intel Xeon).", "HSE06 band edges of the host in our DFT code (5 atoms): 18 s on 8 vCPUs (Intel Xeon).", "DD-RSH-CAM single point, with a search for lower states, in our DFT code (50 atoms): 535 s on 8 vCPUs (Intel Xeon).", "DD-RSH-CAM relaxation, with a search for lower states, in our DFT code, 3 runs (50 atoms): 379 to 789 s each on 8 vCPUs (Intel Xeon).", "DD-RSH-CAM band edges of the host in our DFT code (5 atoms): 7 s on 16 vCPUs (AMD EPYC).", "DD-RSH-CAM relaxation of the host's own cell in our DFT code (5 atoms): 43 s on 8 vCPUs (Intel Xeon).", "DD-RSH-CAM band edges of the host in our DFT code (5 atoms): 16 s on 8 vCPUs (AMD EPYC).", "HSE06 single point of a reference in our DFT code, 2 runs (1 to 2 atoms): 14 to 18 s each on 8 vCPUs (AMD EPYC).", "r²SCAN+rVV10 single point, with a search for lower states, in our DFT code, 2 runs (50 atoms): 75 to 102 s each on 8 vCPUs (Intel Xeon).", "r²SCAN+rVV10 single point of a reference in our DFT code, 2 runs (1 to 2 atoms): 5 to 7 s each on 8 vCPUs (AMD EPYC, Intel Xeon)."]}